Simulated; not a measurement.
{"formula": "Ba2IrPd3Sb4", "space_group": "P-4m2", "property": "optical response and colour of a metal", "method": {"name": "r²SCAN", "program": "dft", "known_error": "In our tests on 21 metals, its reflectance near 633 nm missed the measured one by 4 percentage points in the median, but by 19 to 28 in copper, TiN and AuAl₂, and in an earlier test by 38 in VN."}, "notes": ["The spectrum is that of independent particles, without local fields or spin–orbit coupling. The free electrons' damping isn't calculated, but taken as 0.1 eV. The transitions between bands are smeared by 0.1 eV, and their lifetimes, which would smooth peaks and dips, are left out.", "A reflectance is a flat surface's at normal incidence, and the colour is that of its mirror reflection in daylight. They and ε are means over polarisations. The film is free-standing and has that mean ε, and the sunlight is AM1.5G. The sphere is far smaller than the wavelength, and a value for a range is a mean over photon energy.", "The lowest plasmon is taken as the first energy at which ε₁ rises through zero with an ε₂ under 2, or under 5 if that zero is sharp. The strongest peak of energy loss can lie far higher. Over 8 eV ε₁ often grazes zero, so the plasmon can be many eV wide, and another zero could have counted. Its energy hasn't been tested against measurement."], "structure": {"cell": {"a": 4.751, "c": 10.766}, "sites": [["Ba", "2g", 0, 0.5, 0.2468], ["Ir", "1a", 0, 0, 0], ["Pd", "1b", 0.5, 0.5, 0], ["Pd", "2g", 0, 0.5, 0.6264], ["Sb", "1c", 0.5, 0.5, 0.5], ["Sb", "1d", 0, 0, 0.5], ["Sb", "2g", 0, 0.5, 0.8824]], "relaxed_in": "r²SCAN", "starting_structure": "a calculated one from the Alexandria database"}, "values": {"unscreened_plasma_energy_of_free_electrons_eV": 3.94, "least_unscreened_plasma_energy_over_polarisations_eV": 1.26, "polarisation_of_plasmon_and_onset": "across c", "lowest_plasmon_eV": 12.23, "interband_onset_eV": null, "reflectance_percent": {"450 nm": 35, "550 nm": 40, "633 nm": 47, "650 nm": 48}, "permittivity_at_633_nm": {"ε1": -2.2, "ε2": 9.4}, "interband_ε2": {"0.5 eV": 41, "0.75 eV": 37, "1 eV": 27, "1.25 eV": 23, "1.5 eV": 13, "2 eV": 9.0, "3 eV": 7.7, "5 eV": 7.7}, "plasmonic_quality_−ε1/ε2_at_633_nm": 0.24, "colour_CIELAB": {"L*": 70, "a*": 6, "b*": 7, "C*": 9}, "sunlight_absorbed_by_an_opaque_piece_percent": 45, "daylight_through_a_10_nm_film_percent": 46, "width_of_hyperbolic_range_eV": 0.06, "absorption_of_a_small_sphere_in_water_um2_per_um3": {"400 to 700 nm": 25, "700 to 1350 nm": 7.6}, "mean_interband_ε2_from_800_to_2500_nm": 27}, "ground_state": {"method": "r²SCAN", "program": "dft", "energy_above_hull_meV_per_atom": 42, "magnetic_order": "none"}, "notes_on_the_results": {"notes": ["The free electrons' plasma energy is 3.94 eV (4.7 across c and 1.3 along c). The plasmon is given for light polarised across c, where the crystal conducts best. That polarisation's ε₁ first rises through zero at 2.32 eV, but with an ε₂ of 7.4 that is too damped to count as a plasmon. The lowest zero that is sharp, or has little loss, is the plasmon at 12.23 eV.", "Up to 8 eV, the mean ε₂ of the transitions between bands has a local peak of 8.1 at 5.3 eV. For light polarised across c, the ε₂ of the transitions between bands is already over 1 at 0.3 eV, the lowest energy that is looked at, so no onset is given. A clear window, in which it stays under 1 just above the plasmon, is looked for only where the plasmon lies under 5 eV.", "At 633 nm, depending on the polarisation, it reflects 49% across c and 44% along c, a contrast of 4 points by the unrounded values.", "Between 0.5 and 5 eV, a small sphere of it in water absorbs with its most prominent peak at 2.28 eV, where its cross-section for each volume is 28 μm² per μm³ and ε is −0.67 + 7.5i for the polarisation that absorbs most. By 5 eV that cross-section has risen further, to 46. The sphere's plasmon needs ε₁ near −3.5 and a small ε₂.", "From 0.43 eV to 0.49 eV the crystal is hyperbolic: ε₁ is negative for one polarisation and positive for another, and in both larger in size than ε₂. The loss matters least at 0.44 eV, where ε is −121 + 78i across c and 34 + 33i along c. Its lower end is set by the positive ε₁, and just beyond it ε is 33 + 33i along c. Its upper end is set by the positive ε₁, and just beyond it ε is 36 + 36i along c."]}, "run_times": {"this_property": ["r²SCAN single point with independent-particle optics (10 atoms, 256 k-points, 128-point k-mesh for the optics, 176 bands, k·p interpolation between the k-points): 2.7 min on 4 vCPUs (AMD EPYC)."]}}